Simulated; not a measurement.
{"formula": "NiPtCuGa", "space_group": "F-43m", "property": "relaxed structure and formation energy", "method": {"name": "r²SCAN", "program": "our DFT code", "known_error": "On magnetic metals in our tests, it missed measured formation enthalpies by 0.08 eV per atom and volumes by 2% on average. Its competing phases and elements may have used any of our builds. Put on one zero, their energies agreed within 0.13 meV per atom in nine of ten, but about one magnetic run in fifty ended in another state."}, "notes": ["A learned potential took the relaxation's first steps, and DFT finished it. No distortion of lower symmetry was looked for, except any that an order of spins or orbitals brings, so the crystal may be unstable against one.", "The values with spin–orbit coupling rest on a further run, with no atom moved and the spins started along c. All the others leave it out. In our tests on six compounds, our DFT code and VASP differed by 0.01 eV per atom on average in the coupling's effect on the formation energy.", "The hull is built from a list of measured and predicted phases of these elements, in the same method. Most of those were relaxed by a learned potential and then loosely by DFT, which in a few left the potential's cell as it was.", "In our tests the cohesive energies of 22 transition metals missed by 0.4 eV per atom on average, and a compound carries its elements' errors in proportion.", "The states at the Fermi level are averaged over about 0.1 eV."], "caution": "Some of these results are doubtful; see the notes after them.", "values": {"formation_energy_eV_per_atom": -0.356, "energy_above_hull_meV_per_atom": 36, "cohesive_energy_eV_per_atom": 4.62, "band_gap_eV": 0.0, "states_at_fermi_level_per_eV_per_atom": 0.52, "unenhanced_sommerfeld_coefficient_mJ_per_K2_per_mol_of_atoms": 1.23, "density_g_per_cm3": 12.58, "volume_Å3_per_atom": 12.77, "magnetic_order": "ferromagnetic", "kind_of_order_is_decided_in_this_method": false, "net_moment_μB_per_formula_unit": 0.14, "formation_energy_with_spin_orbit_eV_per_atom": -0.344, "band_gap_with_spin_orbit_eV": 0.0, "dimensions_of_bonding": 3, "is_polar": false, "nearest_neighbours_Å": {"Ni–Cu": 2.55, "Pt–Cu": 2.55, "Pt–Ga": 2.55}, "neighbours": {"Ni": "4 Cu at 2.55 Å, 4 Ga at 2.55 Å and 6 Pt at 2.95 Å", "Pt": "4 Cu at 2.55 Å, 4 Ga at 2.55 Å and 6 Ni at 2.95 Å", "Cu": "4 Ni at 2.55 Å, 4 Pt at 2.55 Å and 6 Ga at 2.95 Å", "Ga": "4 Pt at 2.55 Å, 4 Ni at 2.55 Å and 6 Cu at 2.95 Å"}, "lowest_mixture_of_other_formulas": [{"formula": "Ni3Ga", "space_group": "Pm-3m", "share_of_atoms": 0.333, "formation_energy_eV_per_atom": -0.278, "structure_is_from": "the Materials Project"}, {"formula": "Pt2Cu5Ga", "space_group": "Pbam", "share_of_atoms": 0.333, "formation_energy_eV_per_atom": -0.285, "structure_is_from": "Alexandria"}, {"formula": "PtGa", "space_group": "P6_3/mmc", "share_of_atoms": 0.167, "formation_energy_eV_per_atom": -0.708, "structure_is_from": "Alexandria"}, {"formula": "Pt2CuGa", "space_group": "I4/mmm", "share_of_atoms": 0.167, "formation_energy_eV_per_atom": -0.521, "structure_is_from": "OQMD"}], "energy_above_that_mixture_meV_per_atom": 36}, "structure": {"cell": {"a": 5.89}, "sites": [["Ni", "4a", 0, 0, 0], ["Pt", "4b", 0.5, 0.5, 0.5], ["Cu", "4c", 0.25, 0.25, 0.25], ["Ga", "4d", 0.75, 0.75, 0.75]], "relaxed_in": "r²SCAN", "before_relaxation": {"source": "a calculated one from the Open Quantum Materials Database", "space_group": "F-43m", "cell": {"a": 5.954}, "sites": [["Ni", "4a", 0, 0, 0], ["Pt", "4b", 0.5, 0.5, 0.5], ["Cu", "4c", 0.25, 0.25, 0.25], ["Ga", "4d", 0.75, 0.75, 0.75]]}}, "notes_on_the_results": {"notes": ["In a separate calculation of its elastic constants at 0 K, a strain lowered the structure's energy, so it came out mechanically unstable. These values are for it undistorted.", "The formation energy is relative to ferromagnetic fcc Ni, fcc Pt, fcc Cu and α-Ga.", "Another structure of this formula, one from Alexandria in space group Pmmm, lies 36 meV per atom below the crystal. That structure has a formation energy of −0.392 eV per atom and 12.7 Å³ per atom, and is listed with 4 atoms in its primitive cell. On its own mesh of k-points, that structure's gap is zero in r²SCAN.", "The magnetic order is undecided, since the lowest states are too close to rank with confidence. DFT often gives a metal weak moments that the real one lacks, so this one's may not be real.", "Its states at the Fermi level have no value with spin–orbit coupling, since the ground state and the further runs with it and without it don't all have the same net moment, which may or may not be the coupling's doing."]}, "run_times": {"relaxation_and_ground_state": ["The learned potential PET-OMat, first guess at the structure, which DFT may not use (4 atoms): 9 s on 4 vCPUs (AMD EPYC).", "Our DFT code, r²SCAN single point, 7 runs: from 4 s (4 atoms, 6×6×6 k-mesh, spin-polarised) to 26 s (8 atoms, 432 k-points, spin-polarised, light settings) on 4 vCPUs (AMD EPYC), summing to 78 s.", "Our DFT code, r²SCAN relaxation, 3 runs (4 atoms, 5 steps): from 10 s (9×9×9 k-mesh, spin-polarised) to 16 s (16×16×16 k-mesh) on 4 vCPUs (AMD EPYC), summing to 39 s.", "Our DFT code, r²SCAN relaxation, 2 runs (4 atoms, 16×16×16 k-mesh, spin-polarised, 4 steps): 12 to 13 s each on 16 vCPUs.", "Our DFT code, r²SCAN single point with band energies (4 atoms, 16×16×16 k-mesh, bands at 145 k-points, spin-polarised): 23 s on 4 vCPUs (AMD EPYC).", "Our DFT code, r²SCAN single point with density of states (4 atoms, 14×14×14 k-mesh, spin-polarised): 15 s on 4 vCPUs (AMD EPYC).", "Our DFT code, r²SCAN+SOC single point with density of states (4 atoms, 14×14×14 k-mesh): 29 s on 16 vCPUs (AMD EPYC).", "Together these used 25 vCPU-minutes."]}}